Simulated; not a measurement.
{"formula": "Ag3PuCl2F6", "space_group": "C2/m", "property": "Bader charges", "method": {"name": "r²SCAN+U (U = 1 eV on Pu), with Bader's analysis of the density", "program": "our DFT code", "known_error": "In our tests on over 100 crystals, our DFT code's and VASP's mean charges of an element differed by 0.01 e in the median, and by about 0.3 e at most, in perchlorates, where our DFT code's match a calculation with all the electrons."}, "notes": ["Sites are numbered by element in the order of the structure's list, and are given only where an element's atoms differ by 0.05 e or more.", "A Bader charge is not an oxidation state: in a salt it's usually smaller, and in an alloy it also counts how the atoms share the space.", "Our own script averages the atoms' charges, and gives any maximum of the density on a bond between two like atoms of a non-metal or metalloid to those atoms.", "Electrons between the atoms, as in an electride, count as an atom's unless the density has a maximum there.", "The values leave out spin–orbit coupling.", "The remaining notes are on the crystal's structure and ground state.", "The ground state's two gaps alone don't show whether spin–orbit coupling has inverted the bands.", "r²SCAN+U can choose the wrong magnetic order, or give one to a crystal that really has none."], "caution": "The crystal's structure or ground state is in some doubt; see the notes after the results.", "structure": {"cell": {"a": 13.687, "b": 7.112, "c": 4.723, "beta": 91.61}, "sites": [["Ag", "2a", 0, 0, 0], ["Ag", "4f", 0.25, 0.25, 0.5], ["Pu", "2d", 0, 0.5, 0.5], ["Cl", "4i", 0.1768, 0, 0.2028], ["F", "4i", 0.3735, 0, 0.7313], ["F", "8j", 0.0614, 0.2863, 0.7484]], "relaxed_in": "r²SCAN+U (U = 1 eV on Pu)", "starting_structure": "a calculated one from the Alexandria database"}, "values": {"mean_charges_e": {"Ag": 0.72, "Pu": 2.91, "Cl": -0.54, "F": -0.66}, "charges_of_unlike_sites_e": {"Ag1": 0.8, "Ag2": 0.68}, "mean_basin_volumes_Å3": {"Ag": 21.6, "Pu": 14.9, "Cl": 29.2, "F": 15.3}}, "ground_state": {"method": "r²SCAN+U", "program": "our DFT code", "energy_above_hull_meV_per_atom": 103, "magnetic_order": "ferromagnetic", "kind_of_order_is_decided_in_this_method": false}, "notes_on_the_results": {"notes": ["The remaining notes are on the crystal's structure and ground state.", "The ground state's moments on plutonium are the spins alone, without the orbital moments that spin–orbit coupling brings. The real moments on plutonium, and their order, may be quite different, or they may vanish.", "The magnetic order is undecided, since the lowest states are too close to rank with confidence.", "The crystal comes out as a metal with its U, which suits insulators: a U favours moments, and an order of charges or orbitals that would open a gap can be missed."]}, "run_times": {"this_property": ["Our DFT code, r²SCAN+U single point with Bader charges (12 atoms, 384 k-points, spin-polarised): 78 s on 16 vCPUs (Intel Xeon)."]}}